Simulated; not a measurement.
{"formula": "Rb3Ho2BiS6", "space_group": "C2/m", "property": "relaxed structure and formation energy", "method": {"name": "r²SCAN+rVV10", "program": "our DFT code"}, "notes": ["A learned potential took the relaxation's first steps, and DFT finished it. No distortion of lower symmetry was looked for, except any that an order of spins or orbitals brings, so the crystal may be unstable against one.", "The hull is built from a list of measured and predicted phases of these elements, in the same method. Most of those were relaxed by a learned potential and then loosely by DFT, which in a few left the potential's cell as it was.", "A label such as Rb1 counts that element's sites, in the structure's order.", "The formation energy is relative to bcc Rb, hcp Ho (taken without spin, though weak 5d moments would lower that metal by about 20 meV per atom in r²SCAN with 4f frozen), rhombohedral Bi and orthorhombic S₈.", "Our list of phases has no other structure of this formula, so none was compared.", "Ho is calculated as trivalent, with its 4f electrons held in the core, so their moment and levels are left out. Its PAW file is pslibrary's, regenerated with an added f projector that was set by agreement with VASP.", "Holding 4f in the core leaves false steps in formation energy from one lanthanide to the next. The energy above the hull mostly cancels these steps. A frozen 4f shell overstates the lanthanides' contraction. In our r²SCAN tests against measured cells, insulators' volumes were typically 2% too large with Pr or Nd and 1 to 2% too small with Dy to Tm, against 0.5% too large with Y, La or Lu.", "Without spin–orbit coupling, the gap in r²SCAN+rVV10 of a compound of Pb, Bi or Po can be far wider than the real one, as it is in PbTe and Bi₂Te₃."], "values": {"formation_energy_eV_per_atom": -1.77, "energy_above_hull_meV_per_atom": 0, "band_gap_eV": 2.99, "gap_is_direct": false, "least_direct_gap_eV": 3.33, "density_g_per_cm3": 5.03, "volume_Å3_per_atom": 27.15, "magnetic_order_without_4f_moments": "none", "dimensions_of_bonding": 3, "is_polar": false, "nearest_neighbours_Å": {"Ho–S": 2.75, "Bi–S": 2.83, "Rb–S": 3.25}, "neighbours": {"Rb1": "6 S (2 at 3.25 and 4 at 3.32 Å) [RbS₆ octahedron, angles 75 to 105°]", "Rb2": "6 S (2 at 3.27, 2 at 3.30 and 2 at 3.32 Å) [RbS₆ octahedron, angles 75 to 106°]", "Ho": "6 S at 2.75 Å [HoS₆ octahedron, angles 84 to 94°]", "Bi": "6 S (2 at 2.83 and 4 at 2.84 Å) [BiS₆ octahedron, angles 85 to 95°]", "S1": "2 Ho at 2.75 Å, 1 Bi at 2.83 Å and 3 Rb (1 at 3.25 and 2 at 3.30 Å)", "S2": "2 Ho at 2.75 Å, 1 Bi at 2.84 Å and 3 Rb (1 at 3.27 and 2 at 3.32 Å)"}, "shortest_distances_of_other_pairs_Å": {"Rb–Rb": 3.99}, "lowest_mixture_of_other_formulas": [{"formula": "RbHoS2", "space_group": "R-3m", "share_of_atoms": 0.667, "formation_energy_eV_per_atom": -2.183, "structure_is_from": "the Materials Project"}, {"formula": "RbBiS2", "space_group": "R-3m", "share_of_atoms": 0.333, "formation_energy_eV_per_atom": -0.934, "structure_is_from": "the Materials Project"}], "energy_above_that_mixture_meV_per_atom": -3}, "structure": {"cell": {"a": 7.037, "b": 12.185, "c": 7.953, "beta": 107.15}, "sites": [["Rb", "2a", 0, 0, 0], ["Rb", "4g", 0, 0.3364, 0], ["Ho", "4h", 0, 0.167, 0.5], ["Bi", "2d", 0, 0.5, 0.5], ["S", "4i", 0.2219, 0, 0.6948], ["S", "8j", 0.2369, 0.3285, 0.696]], "relaxed_in": "r²SCAN+rVV10", "before_relaxation": {"source": "a calculated one from the Alexandria database", "space_group": "C2/m", "cell": {"a": 7.122, "b": 12.335, "c": 8.036, "beta": 107.18}, "sites": [["Rb", "2a", 0, 0, 0], ["Rb", "4g", 0, 0.3359, 0], ["Ho", "4h", 0, 0.1669, 0.5], ["Bi", "2d", 0, 0.5, 0.5], ["S", "4i", 0.2212, 0, 0.6933], ["S", "8j", 0.2363, 0.3284, 0.6939]]}}, "notes_on_the_results": {"notes": ["Through its 6 S, Ho shares edges with 3 Ho and 3 Bi. Through its 6 S, Bi shares edges with 6 Ho. That count leaves out Rb.", "No moments survive from a start with parallel spins.", "The band gap is indirect, from a point near k = (0.24, 0.03, −0.13) to the zone-boundary point k = (0, 1, 0). The least direct gap lies at a point near k = (0.37, 0.37, −0.42). Here k is in the reciprocal axes of the conventional cell.", "A further run with spin–orbit coupling gave no result, since in it the electrons did not reach self-consistency."], "on_the_method": {"known_error": "On compounds with a large volume per atom in our tests, it missed measured formation enthalpies by 0.06 eV per atom and volumes by 1.7% on average. Its competing phases and elements may have used any of our builds. Put on one zero, their energies agreed within 0.13 meV per atom in nine of ten, but about one magnetic run in fifty ended in another state."}}, "run_times": {"relaxation_and_ground_state": ["The learned potential PET-OMat, first guess at the structure, which DFT may not use (12 atoms): 8 s on 4 vCPUs (AMD EPYC).", "Our DFT code, r²SCAN+rVV10 single point (12 atoms, 30 k-points, spin-polarised): 46 s on 4 vCPUs (Intel Xeon).", "Our DFT code, r²SCAN+rVV10 single point (12 atoms, 135 k-points): 9 s on 16 vCPUs (Intel Xeon).", "Our DFT code, r²SCAN+rVV10 relaxation (12 atoms, 30 k-points, 5 steps): 11 s on 16 vCPUs (Intel Xeon).", "Our DFT code, r²SCAN+rVV10 single point with band energies, 3 runs (12 atoms, 30 k-points): from 9 s (bands at 50 k-points) to 12 s (bands at 78 k-points) on 16 vCPUs (Intel Xeon), summing to 31 s.", "Our DFT code, r²SCAN+rVV10 single point with band energies (12 atoms, 30 k-points, bands at 17 k-points): 13 s on 4 vCPUs (Intel Xeon)."]}}